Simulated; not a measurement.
{"property": "how strain changes a point defect's energies", "host": "C54 TiSi2", "formula": "TiSi2", "defect": "vanadium on a site of Ti", "symbol": "V_Ti", "method": "Plane-wave PAW DFT, in a supercell of 96 sites with 4×4×4 k-points, Methfessel–Paxton smearing of 0.2 eV and the defect's own symmetry, at 0 K and without vibrations, dispersion or spin–orbit coupling. It started on that site and was rattled and relaxed, and no other site was searched. PBEsol relaxed the atoms to 0.005 eV/Å without strain, and to 0.01 at each strain of the series. r²SCAN and RPBE each moved the atoms again, without strain. Each method has its own lattice and elastic constants, and its cutoff's middle is 390 eV in PBEsol, 450 eV in r²SCAN and 390 eV in RPBE. Each relaxed cell was searched for lower electronic states of that symmetry. A strained one starts from the unstrained structure and magnetic order, so another form may come lower under strain. Dipoles come from the stress less the perfect supercell's, averaged over the defect's own symmetry.", "known_error": "On about 4×4×4 k-points the main method (PBEsol, or RPBE in Fe, Co and Ni) missed 63 measured volumes of solutes and vacancies in elemental metals by just over 25% of their mean size on average, with every clear sign right, which narrowly fails a mark that was set beforehand. It was worst in iron and for both vacancies that were checked, whose contractions came out about twice the measured ones. No compound was checked. The series' departures from straight lines depend on the k-mesh, and are unsure.", "definitions": "Strain and stress are positive in tension. The conventional cell's a lies along x and its b in the plane of x and y, and tensors are listed as xx, yy, zz, yz, xz and xy. The elastic dipole is minus the formation energy's slope in the strain, with the atoms' chemical potentials fixed. The relaxation volume is that energy's slope in the pressure, where 1 Å³ is 6.24 meV/GPa. It's the crystal's change of volume at a fixed number of sites. An atom's listed neighbours are only its nearest, and may leave out bonds that are over about a tenth longer. Under biaxial strain the crystal is a film on the named plane with a free face, and under uniaxial stress a bar along the named direction with free sides, both by linear elasticity.", "notes": ["In this host the slopes under biaxial strain or uniaxial stress may depend on the k-mesh. In three of eight repeats on a finer k-mesh in non-cubic metals, a single defect's slope under biaxial strain or uniaxial stress moved by 12 to 17%, while its volume held."], "host_crystal": {"space_group": "Fddd", "a_b_c_Å": {"PBEsol": [4.761, 8.179, 8.499], "r²SCAN": [4.779, 8.228, 8.52], "RPBE": [4.836, 8.321, 8.611]}, "volume_per_atom_Å3": {"PBEsol": 13.79, "r²SCAN": 13.96, "RPBE": 14.44}, "bulk_modulus_GPa": {"PBEsol": 151, "r²SCAN": 147, "RPBE": 133}, "elastic_constants_in_PBEsol_GPa": {"C11": 336, "C12": 31, "C13": 87, "C22": 338, "C23": 27, "C33": 428, "C44": 76, "C55": 111, "C66": 124}}, "structure_in_PBEsol": {"point_group_within_0.04_Å": "222", "in_words": "One V has 4 Si at 2.50 Å and 6 Si at 2.71 Å, and lies on a site of Ti, which in the perfect crystal has 10 neighbours at a mean 2.66 Å.", "nearest_atoms_Å": ["V 0.00 0.00 0.00", "Si -1.18 0.70 -2.09", "Si 1.18 0.70 2.09", "Si -1.18 -0.70 2.09", "Si 1.18 -0.70 -2.09", "Si -2.37 -1.33 -0.01", "Si -2.37 1.33 0.01", "Si 2.37 -1.33 0.01", "Si 2.37 1.33 -0.01", "Si 0.00 -2.71 0.00", "Si 0.00 2.71 0.00"]}, "Bader_charges_and_volumes_in_PBEsol": "V +0.74 e and 10.8 Å³; the perfect host's Si -0.54 e and 15.6 Å³; the perfect host's Ti +1.08 e and 10.2 Å³", "elastic_dipole_eV": {"PBEsol": [-4.2, -3.7, -4.9, 0.0, 0.0, 0.0], "r²SCAN": [-4.5, -3.9, -5.2, 0.0, 0.0, 0.0], "RPBE": [-4.0, -3.4, -4.7, 0.0, 0.0, 0.0]}, "relaxation_volume_Å3": {"PBEsol": -4.4, "r²SCAN": -4.8, "RPBE": -4.7}, "slopes_of_the_formation_energy": {"meV_per_%_of_biaxial_strain": {"(0 0 1)": {"PBEsol": 66, "r²SCAN": 70, "RPBE": 61}}, "meV_per_%_of_strain_under_uniaxial_stress": {"[1 0 0]": {"PBEsol": 29, "r²SCAN": 33, "RPBE": 28}}}, "agreement_of_the_methods": "Each of the defect's volumes and slopes has 3 methods. Of the 3 that aren't close to zero, they agree on every sign, and their range is a median 13% of the largest size.", "series_in_PBEsol": {"hydrostatic_pressure": {"volume_change_%": [-1.5, 0.0, 1.5], "pressure_GPa": [2.35, 0.0, -2.19], "defect": {"change_in_formation_energy_meV": [-64, 0, 62], "mean_distance_from_V_to_its_10_nearest_Si_Å": [2.616, 2.63, 2.643]}}, "biaxial_strain_on_(0 0 1)": {"strain_%": [-2.0, -1.0, 0.0, 1.0, 2.0], "stress_GPa": [-7.89, -3.73, 0.0, 3.33, 6.28], "volume_change_per_unit_strain": 1.73, "defect": {"change_in_formation_energy_meV": [-147, -70, 0, 63, 121], "mean_distance_from_V_to_its_10_nearest_Si_Å": [2.595, 2.613, 2.63, 2.647, 2.664]}}, "uniaxial_stress_along_[1 0 0]": {"strain_%": [-1.0, 0.0, 1.0], "stress_GPa": [-3.27, 0.0, 3.06], "volume_change_per_unit_strain": 0.73, "defect": {"change_in_formation_energy_meV": [-31, 0, 28], "mean_distance_from_V_to_its_10_nearest_Si_Å": [2.622, 2.63, 2.638]}}}, "run_times": ["PBEsol relaxation, in the DFT code (96 atoms): 19 s on 32 vCPUs (AMD EPYC).", "PBEsol relaxation and search for lower states of the perfect supercell, in the DFT code (96 atoms): 91 s on 32 vCPUs (AMD EPYC).", "PBEsol relaxation and search for lower states, in the DFT code (96 atoms): 135 s on 32 vCPUs (AMD EPYC).", "PBEsol relaxations and searches for lower states under strain of the perfect supercell, in the DFT code, 3 runs (96 atoms): 197 to 378 s each on 32 vCPUs (AMD EPYC).", "PBEsol relaxations and searches for lower states under strain, in the DFT code, 3 runs (96 atoms): 241 to 1,276 s each on 32 vCPUs (AMD EPYC, Intel Xeon).", "r²SCAN relaxation and search for lower states of the perfect supercell, in the DFT code (96 atoms): 160 s on 32 vCPUs (AMD EPYC).", "r²SCAN relaxation and search for lower states, in the DFT code (96 atoms): 287 s on 32 vCPUs (Intel Xeon).", "RPBE relaxation and search for lower states of the perfect supercell, in the DFT code (96 atoms): 89 s on 32 vCPUs (AMD EPYC).", "RPBE relaxation and search for lower states, in the DFT code (96 atoms): 195 s on 32 vCPUs (AMD EPYC)."]}